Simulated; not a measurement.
{"fragment": "Rh(acac)3", "formula": "RhC15H21O6", "covered_by": "acac*, 2 in the cell, or 1.3 a nm²", "abbreviations": {"acac": "acetylacetonate, C5H7O2"}, "face": "Rh(111)", "about": "Part of a network of reactions for the thermal atomic layer deposition of Rh on itself. The slab was cut from the crystal at rev-vdW-DF2's lattice (a = 3.811 Å), and is 6.6 Å thick, with its lowest 50% of atoms held. In rev-vdW-DF2's tests of this slab with Cl, CO and an adatom, a finer k-mesh than the energies' moved an energy of adsorption by up to 0.01 eV (0.6%), a wider cell (where the site was the same) by 0.04 eV (2.1%), and more held layers by 0.06 eV (3.0%), where the percentages are of those energies' mean size. The clean slab has no moment in rev-vdW-DF2, but r²SCAN+rVV10 has a magnetic state that is 3 meV an atom lower, which isn't used.", "method": "Plane-wave PAW DFT in our DFT code. rev-vdW-DF2 made the structures and vibrations, from starts that learned potentials proposed, and r²SCAN+rVV10, optB88-vdW and RPBE are single points on those structures. optB88-vdW is close kin to rev-vdW-DF2, so their agreement shows little. RPBE has no dispersion, so it binds large fragments too weakly, to the slab and to each other. A star marks what is adsorbed. Energies are electronic, with no zero-point energy unless they say so. PET-MAD ran with D3 dispersion. The slab is Rh100, with its lowest 50 atoms held, in a cell of 1.57 nm² by 27.5 Å, with a dipole correction. Its k-mesh is 2×2 shifted for structures and 3×3 for energies, which are extrapolated from a Gaussian smearing of 0.2 eV. Each energy had a search for lower electronic states. rev-vdW-DF2's also tested for a magnet, and the other methods have spin only where it found one. In a bond or a structure the slab's atoms are marked (s) and the layer's (l), and z is from the slab's highest atom under the layer alone. Atoms count as bonded within 1.22 times the sum of their covalent radii plus 0.1 Å, and hollows of different stacking aren't told apart. Wavenumbers are with the slab held still, so by the reduced mass the stretch of a bond to one of its atoms is too low, by up to about half where that atom is much the lighter. The layer is held still too, so the stretch of a heavy atom's bond to one of its light atoms can be several times too low. The layer's copies are spectators, and whatever the equation names is added to them. Every structure has that same count, which stay whole on the slab but are arranged anew, and its energy is taken against the layer alone, as its own search arranged it, which needn't be the lowest way. What is added can squeeze the spectators into the rest of a small cell, which can cost more than on a wide face at this coverage. Only a metal atom that is added, bare or in a complex, may bond to spectators, and not if one of its ligands is their like. Any other bond to one counts as another species, and so as another step. Whether such a layer would form, or last at a process's temperature, isn't tested here.", "the_layer_alone_in_rev-vdW-DF2": {"copies_by_their_bonds": {"C to 1 Rh (×3); O to 1 Rh; O to 2 Rh": 2}}, "known_errors": ["Against 9 binding energies of H, O and small molecules on Ru, Rh and Ir, derived from measurements, the mean absolute error was 0.33 eV (29% of the mean size) in rev-vdW-DF2, 0.49 (43%) in r²SCAN+rVV10, 0.33 (29%) in optB88-vdW and 0.29 (25%) in RPBE. In rev-vdW-DF2, all of them were too strong. RPBE's error is mostly that of NH₃ and two alkanes, which it binds too weakly or not at all. In rev-vdW-DF2, 7 differences between them of over 0.2 eV (0.61 on average) were 25% off, and 100% had the right sign. So rev-vdW-DF2 missed our pass mark (0.2 eV and 25%, with differences under 50% off and 85% right in sign). Trends between faces are barely tested. No measured case had a halogen, a precursor or a large ligand, or was on Mo or a compound.", "In all 26 whole reactions that were checked against tabulated enthalpies (of metal halides, carbonyls and RuO₄), all four methods put the way from the gaseous precursor to the film too far uphill, by a mean 1.6 to 1.9 eV a molecule (47% to 57% of the mean size). Their spread doesn't show this error, and how it's shared among the steps is unknown.", "That check is of clean faces. Among spectators only two values were checked, water's binding among O on Ru and CO's barrier to burning among O on Rh (with 0.44 of a layer, against the measured 0.5), and the mean absolute error was 0.18 eV (20% of the mean size) in rev-vdW-DF2, 0.33 (37%) in r²SCAN+rVV10, 0.18 (21%) in optB88-vdW and 0.27 (30%) in RPBE. These are too few for a pass.", "A lower arrangement may exist. A fragment that is no step's reactant has seldom had such a start.", "Of 161 random states and tops on covered faces, a search twice as long from another seed found one lower by over 0.1 eV for 29 (18%), by 1.12 eV at most, and only a higher one for 25. It found one for 1 of the 2 that had none.", "In 14 random cases with no spin in the narrower cells, VASP's r²SCAN+rVV10 gave the saddles' heights over their two ends within 0.008 eV of this program's on average (1.0% of their mean size), and 0.04 eV at worst."], "search": "The learned potential PET-MAD relaxed 56 starts, and then 32 changes to the lowest. The starts brought the free molecule down onto the layer or into a hole in it, or took its poses from the clean face, so a lower form may lie behind a barrier. Another learned potential relaxed the lowest again. DFT relaxed 4 of the proposed structures.", "reaction": "Rh(acac)3(g) → Rh(acac)3*", "its_energy_eV": {"covered": {"rev-vdW-DF2": -1.82, "r²SCAN+rVV10": -2.57, "optB88-vdW": -2.05, "RPBE": 2.71, "range": "5.28 eV, 231% of their mean size (0.75 eV without RPBE)", "signs": "differ, but only by RPBE's"}, "clean": {"rev-vdW-DF2": -2.44, "r²SCAN+rVV10": -3.27, "optB88-vdW": -2.52, "RPBE": 1.55}}, "rise_from_the_clean_face_eV": {"rev-vdW-DF2": 0.62, "r²SCAN+rVV10": 0.7, "optB88-vdW": 0.46, "RPBE": 1.16, "range": "0.70 eV, 95% of their mean size (0.24 eV without RPBE)", "signs": "agree"}, "in_rev-vdW-DF2": {"bonded": "C to 1 Rh (×5); O to 1 Rh (×3)", "bonded_on_the_clean_face": "C to 1 Rh (×5); O to 1 Rh (×3)", "bonds_to_the_slab_Å": {"C8–Rh(s)": [2.17], "C10–Rh(s)": [2.17], "O15–Rh(s)": [2.05], "C34–Rh(s)": [2.17], "O35–Rh(s)": [2.08], "C36–Rh(s)": [2.15], "C38–Rh(s)": [2.17], "O43–Rh(s)": [2.16]}, "own_bonds_Å": {"C2–C6": 1.5, "Rh1–O7": 2.02, "C6–O7": 1.27, "C6–C8": 1.45, "C8–C10": 1.5, "C10–C11": 1.52, "Rh1–O15": 2.09, "C10–O15": 1.42, "C16–C20": 1.51, "Rh1–O21": 2.01, "C20–O21": 1.28, "C20–C22": 1.4, "C22–C24": 1.41, "C24–C25": 1.51, "Rh1–O29": 2.02, "C24–O29": 1.28, "C30–C34": 1.51, "Rh1–O35": 2.05, "C34–O35": 1.41, "C34–C36": 1.47, "C36–C38": 1.44, "C38–C39": 1.51, "Rh1–O43": 2.07, "C38–O43": 1.38}, "bader_charge_e": -0.78, "bader_charges_e": {"Rh1": 1.36, "C2": 0.0, "C6": 0.78, "O7": -1.05, "C8": -0.12, "C10": 0.41, "C11": 0.02, "O15": -0.95, "C16": 0.02, "C20": 0.73, "O21": -1.05, "C22": -0.06, "C24": 0.76, "C25": 0.02, "O29": -1.04, "C30": 0.02, "C34": 0.42, "O35": -0.96, "C36": -0.06, "C38": 0.47, "C39": 0.03, "O43": -0.97}, "work_function_eV": {"the_layer_alone": 4.63, "with_it": 3.66}, "wavenumbers_cm-1": "40 56 63 72 86 92 105 106 123 127 130 153 168 177 184 189 195 203 216 220 226 239 242 245 250 251 263 266 268 294 314 324 340 376 383 392 427 432 433 449 459 476 503 527 540 557 586 601 617 623 650 658 672 677 764 779 791 794 812 864 895 922 927 935 938 981 983 992 997 1000 1001 1003 1011 1016 1016 1039 1042 1134 1141 1166 1183 1190 1224 1253 1310 1331 1333 1337 1340 1344 1346 1372 1381 1393 1401 1407 1409 1416 1419 1420 1420 1422 1425 1427 1453 1456 1507 1540 2802 2854 2894 2918 2921 2923 2952 2955 2982 2990 2996 3005 3007 3015 3017 3018 3024 3029 3051 3052 3110", "to_the_nearest_spectators_Å": ["H41–H(l) 2.00", "H37–H(l) 2.18"], "structure_Å": "Rh1 0.00 0.00 2.96; C2 2.92 2.88 3.38; H3 3.47 3.34 2.54; H4 3.58 2.82 4.26; H5 2.06 3.51 3.64; C6 2.40 1.51 3.03; O7 1.50 1.07 3.81; C8 3.01 0.74 1.96; H9 4.09 1.00 1.93; C10 2.77 -0.73 1.89; C11 3.49 -1.58 2.93; H12 3.43 -2.66 2.70; H13 4.55 -1.30 2.98; H14 3.02 -1.41 3.91; O15 1.40 -1.06 1.82; C16 -2.61 1.21 6.13; H17 -2.95 0.72 7.05; H18 -3.48 1.46 5.50; H19 -2.11 2.16 6.39; C20 -1.66 0.35 5.34; O21 -1.25 0.90 4.26; C22 -1.30 -0.92 5.81; H23 -1.74 -1.23 6.76; C24 -0.41 -1.82 5.21; C25 -0.08 -3.12 5.91; H26 0.99 -3.13 6.17; H27 -0.67 -3.25 6.82; H28 -0.26 -3.96 5.23; O29 0.21 -1.65 4.10; C30 -1.15 3.63 2.86; H31 -2.00 4.32 2.82; H32 -1.03 3.23 3.88; H33 -0.25 4.22 2.59; C34 -1.33 2.48 1.90; O35 -0.17 1.67 1.78; C36 -2.57 1.71 1.98; H37 -3.41 2.25 2.43; C38 -2.73 0.27 1.98; C39 -3.96 -0.31 2.64; H40 -4.81 0.38 2.64; H41 -4.27 -1.24 2.13; H42 -3.70 -0.60 3.68; O43 -1.70 -0.65 1.96; Rh(s) 2.47 1.19 -0.10; Rh(s) 3.70 -1.20 -0.02; Rh(s) 1.07 -1.23 -0.20; Rh(s) -1.60 3.37 -0.06; Rh(s) -0.21 1.14 -0.22; Rh(s) -3.02 1.07 -0.02; Rh(s) -1.61 -1.20 -0.12; H(l) -5.18 -2.75 3.08; H(l) -4.78 3.83 1.79"}, "run_times": ["a search for a fragment's layers with the learned potential PET-MAD (226 atoms): 5,466 s on 16 vCPUs (AMD EPYC).", "anneals by molecular dynamics, and relaxations with a learned potential, and not DFT (128 atoms): 128 s on one shared H100.", "relaxations with a learned potential, and not DFT, 2 runs (128 to 171 atoms): 2 to 4 s each on one shared H100.", "rev-vdW-DF2 relaxation of a slab in our DFT code, 8 runs (128 to 171 atoms): 183 to 2,427 s each on 16 vCPUs (AMD EPYC, Intel Xeon).", "rev-vdW-DF2 single point on a slab in our DFT code, with a search for lower electronic states, 2 runs (128 atoms): 67 to 999 s each on 16 vCPUs (AMD EPYC).", "a search for a fragment's poses with the learned potential PET-MAD (143 atoms): 920 s on 16 vCPUs (AMD EPYC).", "a search for a fragment's poses among spectators with the learned potential PET-MAD (171 atoms): 849 s on 16 vCPUs (AMD EPYC).", "r²SCAN+rVV10 single point on a slab in our DFT code, with a search for lower electronic states, 2 runs (128 to 171 atoms): 429 to 1,525 s each on 16 vCPUs (AMD EPYC, Intel Xeon).", "optB88-vdW single point on a slab in our DFT code, with a search for lower electronic states, 2 runs (128 to 171 atoms): 121 to 363 s each on 16 vCPUs (AMD EPYC, Intel Xeon).", "RPBE single point on a slab in our DFT code, with a search for lower electronic states, 2 runs (128 to 171 atoms): 111 to 249 s each on 16 vCPUs (AMD EPYC, Intel Xeon).", "a run of our DFT code that needed more memory (171 atoms): 1,268 s on 16 vCPUs (Intel Xeon).", "rev-vdW-DF2 single point on a slab in our DFT code, with a search for lower electronic states (171 atoms): 540 s on 32 vCPUs (AMD EPYC).", "rev-vdW-DF2 force constants of an adsorbate by finite differences in our DFT code, 8 runs (171 atoms): 1,424 to 3,709 s each on 16 vCPUs (AMD EPYC, Intel Xeon)."]}